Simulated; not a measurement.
{"formula": "Ba3Ta2S8", "space_group": "R-3m", "property": "effective masses", "method": {"name": "r²SCAN+rVV10 without spin–orbit coupling or phonons, as the bare bands' conductivity masses, averaged over each edge's carriers at 300 K", "program": "The DFT code and BoltzTraP2 26.3.1", "known_error": "In our tests against HSE06 with spin–orbit coupling, r²SCAN's mean masses were 8% off for the electrons of 12 semiconductors and 13% off for the holes of nine, which were mostly too light."}, "notes": ["A carrier's mass is the harmonic mean over directions.", "The distance to the next band is the least at one k-point, among the states within 0.1 eV of the edge.", "Coordinates of k are in the reciprocal axes of the conventional cell.", "The remaining notes are on the crystal's structure and ground state.", "The gap in r²SCAN+rVV10 is typically 20 to 30% too narrow, by our tests."], "values": {"electron_mass_mₑ": 1.2, "electron_masses_by_direction_mₑ": {"in the ab plane": 1.2, "along c": 1.1}, "electron_density_of_states_mass_mₑ": 2.7, "effective_density_of_conduction_states_at_300_K_per_cm3": 1.1e+20, "conduction_bottom_at": "zone-boundary point k = (0.5, 0, 0.5)", "distance_to_the_next_conduction_band_eV": 0.27, "hole_mass_mₑ": 0.88, "hole_masses_by_direction_mₑ": {"in the ab plane": 0.59, "along c": 44}, "hole_density_of_states_mass_mₑ": 1.8, "effective_density_of_valence_states_at_300_K_per_cm3": 5.8e+19, "valence_top_at": "Γ", "distance_to_the_next_valence_band_eV": 0.11}, "structure": {"cell": {"a": 6.885, "c": 26.408}, "sites": [["Ba", "3a", 0, 0, 0], ["Ba", "6c", 0, 0, 0.2064], ["Ta", "6c", 0, 0, 0.4065], ["S", "6c", 0, 0, 0.321], ["S", "18h", 0.1572, 0.8428, 0.1043]], "relaxed_in": "r²SCAN+rVV10", "starting_structure": "a calculated one from the Alexandria database"}, "ground_state": {"method": "r²SCAN+rVV10", "program": "dft", "energy_above_hull_meV_per_atom": 29, "magnetic_order": "none"}, "notes_on_the_results": {"notes": ["The remaining notes are on the crystal's structure and ground state.", "The crystal lies 29 meV per atom above another structure of this formula, a measured one (COD 1530515) in space group P2/m."]}, "run_times": {"this_property": ["r²SCAN+rVV10 single point with band energies, 5 runs (13 atoms, 36 k-points): from 7 s (bands at 28 k-points) to 20 s (bands at 320 k-points) on 16 vCPUs (AMD EPYC), summing to 85 s.", "r²SCAN+rVV10 single point with band energies (13 atoms, 36 k-points, bands at 20 k-points): 11 s on 4 vCPUs (AMD EPYC).", "BoltzTraP2, band interpolation and Boltzmann transport (13 atoms, 8 bands, 443 irreducible k-points): 17 s on 4 vCPUs (AMD EPYC).", "Together these used 25 vCPU-minutes."]}}